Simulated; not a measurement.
{"formula": "CrMnB3", "space_group": "Cmcm", "property": "Bader charges", "method": {"name": "r²SCAN, with Bader's analysis of the density", "program": "our DFT code", "known_error": "In our tests on over 100 crystals, our DFT code's and VASP's mean charges of an element differed by 0.01 e in the median, and by about 0.3 e at most, in perchlorates, where our DFT code's match a calculation with all the electrons."}, "notes": ["Sites are numbered by element in the order of the structure's list, and are given only where an element's atoms differ by 0.05 e or more.", "A Bader charge is not an oxidation state: in a salt it's usually smaller, and in an alloy it also counts how the atoms share the space.", "Our own script averages the atoms' charges, and gives any maximum of the density on a bond between two like atoms of a non-metal or metalloid to those atoms.", "Electrons between the atoms, as in an electride, count as an atom's unless the density has a maximum there.", "The remaining notes are on the crystal's structure and ground state.", "r²SCAN can give a metal moments that are too large, or that the real one lacks, and can choose the wrong order."], "caution": "The crystal's structure or ground state is in some doubt; see the notes after the results.", "structure": {"cell": {"a": 3.05, "b": 17.763, "c": 2.958}, "sites": [["Cr", "4c", 0, 0.0718, 0.25], ["Mn", "4c", 0, 0.7957, 0.25], ["B", "4c", 0, 0.3805, 0.25], ["B", "4c", 0, 0.4759, 0.25], ["B", "4c", 0, 0.6725, 0.25]], "relaxed_in": "r²SCAN", "starting_structure": "a calculated one from the Open Quantum Materials Database"}, "values": {"mean_charges_e": {"Cr": 1.13, "Mn": 0.72, "B": -0.61}, "charges_of_unlike_sites_e": {"B1": -0.63, "B2": -0.57, "B3": -0.65}, "mean_basin_volumes_Å3": {"Cr": 8.2, "Mn": 9.1, "B": 7.6}}, "ground_state": {"method": "r²SCAN", "program": "our DFT code", "energy_above_hull_meV_per_atom": 0, "magnetic_order": "antiferromagnetic", "kind_of_order_is_decided_in_this_method": false}, "notes_on_the_results": {"notes": ["The remaining notes are on the crystal's structure and ground state.", "The magnetic order is undecided, since the lowest states are too close to rank with confidence."]}, "run_times": {"this_property": ["Our DFT code, r²SCAN single point with Bader charges (20 atoms, 528 k-points, spin-polarised): 58 s on 16 vCPUs (AMD EPYC)."]}}